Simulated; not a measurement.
{"series": "Guests making the same hops into vacancies of amorphous Ni₅₅W₄₅, in which only the guest changes", "guest": "Nb", "host": "amorphous Ni₅₅W₄₅", "what": "One Nb atom on a site of Ni or W, hopping into a vacancy of that site's element beside it. A real glass needn't diffuse by vacancies, which can close up, above all when it's warm.", "method": "Plane-wave PAW DFT in our DFT code, in neutral cells at the host's own lattice, with a Gaussian smearing of 0.1 eV and no vibrational terms. r²SCAN relaxed the atoms to about 0.025 eV/Å, and ran climbing-image elastic bands to 0.06, at the one k-point (¼, ¼, ¼) and without the program's default test that a top has only one unstable direction. Its energies are single points with a search for lower electronic states, on a shifted 2×2×2 mesh, with a smooth cutoff centred on 510 eV, and are extrapolated to no smearing. PBEsol and RPBE have the same structures, scaled to the host's volume in that functional, with no relaxation or search of their own, so a very low barrier can come out negative. They start from r²SCAN's state, or for a foreign guest from V to Ni afresh, with a moment on it.", "search": "The learned potential PET-MAD-S 1.6 tried 24 random vacancies, each with up to three of its nearest like atoms. 18 stayed open at both ends of a hop with a barrier, and each took its easiest such hop. r²SCAN ran 12 of them for the host's own atom, and these are among those that it confirmed. So they aren't a fair sample of all its sites, and probably favour that atom over a guest. A guest starts from that atom's band. The potential also relaxed three bowed paths for it, and r²SCAN ran the lowest that went another way, if that was about as low. Other neighbours' hops, and the vacancy's way back round the guest, weren't tried.", "definitions": "The substitution energy is that of exchanging a host atom for the guest, with both elements as reservoirs. It and the binding count from any lower state to which the host relaxed once its atom was put back (host_settled_by_eV). A vacancy's formation energy is against its own element too. The binding is positive where the guest makes the vacancy cheaper to form. The barrier is the path's top over its start. The activation over the host's own atom is the guest's barrier, less that atom's on the same hop and less the binding. An element's reference is its crystal, relaxed in each functional: body-centred cubic Nb; face-centred cubic Ni (μB an atom: 0.7 in r²SCAN, 0.6 in PBEsol, 0.7 in RPBE); body-centred cubic W. A rate is (kT/h) exp(−barrier/kT), with that prefactor assumed, for a guest that is already at the start. It ignores the hop back, and so is no rate of diffusion. Neighbours lie within 0.45 Å of the sum of the two covalent radii. Charges and volumes are Bader's, and are null where the program warned of unstable basins at or beside the guest, and for Be, whose charges proved erratic. Moments are Hirshfeld's, and in a host that is otherwise no magnet a small one on the cell alone may be an artefact. atoms_near lists those within 3.6 Å of the guest, by their x, y and z from it in Å. band is at the one k-point, and gives each image's distance of the guest from its start in Å, and its energy in eV. Of the other bands, an unfinished one was usually stopped as too high, so its top is no saddle, and one to no well ends under 0.05 eV below its top. band's_warnings are the program's own codes. estimated_change_at_a_relaxed_volume_eV comes from the pressures and the bulk modulus, and isn't included in any value.", "lab_check": "This missed its check. In 14 cases in glasses of metals alone, changes between guests in the main method's mean activation over the host's own atom were set against those in measured activation energies of diffusion (Hahn et al., 1987; Dörner and Mehrer, 1991; Sharma et al., 1994; Faupel et al., 2003). They were off by a mean of 0.28 eV, or 99% of their measured size, and 3 of the 6 over 0.3 eV had the right sign. No barrier, binding, substitution energy or vacancy's energy was checked by itself.", "known_errors": "Sites differ, and one guest's barriers in one host scatter by a median 60% of their mean. A missed path leaves a barrier too high. Twice as many bowed paths from another seed moved 48 barriers by a mean of 0.000 eV (0.0% of their mean size). Going from the one k-point to the mesh moved 1309 barriers of voids and vacancies by a mean of 0.05 eV (5% of their mean size), and a 3×3×3 mesh then moved 16 voids' barriers by a mean of 0.02 eV (1% of their mean size). VASP's r²SCAN, on the same structures, differed from 23 barriers by a mean of 0.005 eV (0.5% of their mean size). The test of a top's order left 13 voids' barriers unchanged, 12 of them in metallic glasses. Three more, in trial cells of nitrides, gave no comparison, as the repeat found a lower start. No larger cell was tried.", "the_host": {"cells": "3 periodic cells with no surface, chosen from four or five for a low energy and no strong Bragg peak, though so small a cell can be partly ordered or demixed. Learned potentials quenched them from the melt (NEP89, under 1 GPa, at about 2 and 30 K/ps; PET-MAD-S 1.6 at about 60 K/ps). The learned PET-MAD-S 1.6 annealed each briefly and kept whichever of 520 or more local disturbances, swaps of unlike atoms among them, lowered it, and r²SCAN relaxed it to about zero stress. Such a glass can still settle further, and a deposited film can be more porous, less pure or crystalline.", "atoms_in_a_cell": {"Ni": 55, "W": 45}, "in_r²SCAN_without_spin": {"density_g_cm3": 14.75, "one_cell's_rough_bulk_modulus_GPa": 280, "states_at_the_Fermi_level_per_eV_and_atom": 0.85, "mean_Bader_charges_e": {"Ni": -0.38, "W": 0.46}}}, "over_the_hops": {"on_Ni_sites": {"substitution_energy_eV": {"count": 3, "mean": {"r²SCAN": 0.44, "PBEsol": 0.53, "RPBE": 0.44}, "r²SCAN's_range": [-0.14, 0.85], "r²SCAN's_standard_error": 0.3, "methods'_agreement_beyond_0.05_eV": {"on_each_member's_sign": {"agree": 3, "disagree": 0}, "on_each_pair's_order": {"agree": 3, "disagree": 0}}}, "binding_to_the_vacancy_eV": {"count": 2, "mean": {"r²SCAN": 0.19, "PBEsol": 0.17, "RPBE": 0.23}, "r²SCAN's_range": [-0.35, 0.73], "r²SCAN's_standard_error": 0.54, "methods'_agreement_beyond_0.05_eV": {"on_each_member's_sign": {"agree": 2, "disagree": 0}, "on_each_pair's_order": {"agree": 1, "disagree": 0}}}, "barrier_eV": {"count": 1, "mean": {"r²SCAN": 0.08, "PBEsol": 0.05, "RPBE": 0.07}, "methods'_agreement_beyond_0.05_eV": {"on_each_member's_sign": {"agree": 1, "disagree": 0}}}, "activation_over_the_host's_own_atom_eV": {"count": 1, "mean": {"r²SCAN": -0.94, "PBEsol": -0.9, "RPBE": -0.92}, "methods'_agreement_beyond_0.05_eV": {"on_each_member's_sign": {"agree": 1, "disagree": 0}}}}, "on_W_sites": {"substitution_energy_eV": {"count": 1, "mean": {"r²SCAN": -0.55, "PBEsol": -0.5, "RPBE": -0.51}, "methods'_agreement_beyond_0.05_eV": {"on_each_member's_sign": {"agree": 1, "disagree": 0}}}, "binding_to_the_vacancy_eV": {"count": 1, "mean": {"r²SCAN": 0.14, "PBEsol": 0.08, "RPBE": 0.09}, "methods'_agreement_beyond_0.05_eV": {"on_each_member's_sign": {"agree": 1, "disagree": 0}}}, "barrier_eV": {"count": 1, "mean": {"r²SCAN": 0.66, "PBEsol": 0.64, "RPBE": 0.62}, "methods'_agreement_beyond_0.05_eV": {"on_each_member's_sign": {"agree": 1, "disagree": 0}}}, "activation_over_the_host's_own_atom_eV": {"count": 1, "mean": {"r²SCAN": -0.44, "PBEsol": -0.37, "RPBE": -0.37}, "methods'_agreement_beyond_0.05_eV": {"on_each_member's_sign": {"agree": 1, "disagree": 0}}}}}, "hops": [{"hop": 1, "cell": 2, "between_sites_of": "Ni", "barrier_eV": {"r²SCAN": 0.08, "PBEsol": 0.05, "RPBE": 0.07}, "end_over_start_eV": {"r²SCAN": -0.66, "PBEsol": -0.73, "RPBE": -0.58}, "substitution_energy_eV": {"r²SCAN": 0.63, "PBEsol": 0.76, "RPBE": 0.67}, "binding_to_the_vacancy_eV": {"r²SCAN": 0.73, "PBEsol": 0.71, "RPBE": 0.75}, "activation_over_the_host's_own_atom_eV": {"r²SCAN": -0.94, "PBEsol": -0.9, "RPBE": -0.92}, "barrier_of_the_host's_own_atom_eV": {"r²SCAN": 0.3, "PBEsol": 0.24, "RPBE": 0.23}, "vacancy's_formation_energy_with_no_guest_eV": {"r²SCAN": 2.0, "PBEsol": 2.16, "RPBE": 1.98}, "log10_of_the_hop's_rate_per_s": {"100 °C": {"r²SCAN": 11.8, "PBEsol": 12.2, "RPBE": 12.0, "spread": 0.4}, "400 °C": {"r²SCAN": 12.5, "PBEsol": 12.8, "RPBE": 12.6, "spread": 0.3}}, "in_r²SCAN": {"with_no_vacancy": {"distance_from_the_site_Å": 0.6, "neighbours": {"Ni": {"count": 6, "shortest_Å": 2.44, "mean_Å": 2.65}, "W": {"count": 9, "shortest_Å": 2.68, "mean_Å": 3.04}}, "charge_e": 1.04, "volume_Å³": 12.9, "moment_μB": 0.0}, "at_the_start": {"neighbours": {"Ni": {"count": 5, "shortest_Å": 2.48, "mean_Å": 2.68}, "W": {"count": 9, "shortest_Å": 2.73, "mean_Å": 3.09}}, "charge_e": 1.13, "volume_Å³": 14.2, "moment_μB": 0.0, "atoms_near": "Ni 0.90 -2.29 -0.24; Ni -2.45 -0.40 -0.34; Ni 1.19 -0.91 -2.10; W 0.29 2.72 -0.01; W 2.10 1.15 1.35; Ni 2.15 1.29 -1.22; W -2.04 1.83 1.15; Ni 0.02 1.63 2.55; W -1.21 -1.18 -2.55; W -1.48 -2.71 -0.28; W -1.86 1.86 -1.78; W 2.02 -1.60 1.90; W 0.39 1.40 -3.02; W 3.35 -0.90 -0.43"}, "at_the_top": {"neighbours": {"Ni": {"count": 5, "shortest_Å": 2.48, "mean_Å": 2.78}, "W": {"count": 11, "shortest_Å": 2.77, "mean_Å": 3.23}}, "charge_e": 1.15, "volume_Å³": 14.5, "moment_μB": 0.0, "atoms_near": "Ni -2.33 -0.16 -0.84; Ni 1.11 -2.07 -0.80; W 2.23 1.37 0.89; Ni 1.28 -0.49 -2.46; W -1.86 2.08 0.66; Ni 0.19 1.90 2.14; W -1.32 -2.50 -0.79; W 0.44 2.92 -0.44; W 2.24 -1.37 1.42; Ni 2.31 1.57 -1.66; W -1.04 -0.93 -2.98; W -0.13 -0.76 3.21; Ni -1.98 -2.02 1.91; W -1.67 2.10 -2.25; W 0.29 -3.16 1.61"}, "moving_most_across_the_top": "the guest", "at_the_end": {"neighbours": {"Ni": {"count": 6, "shortest_Å": 2.46, "mean_Å": 2.74}, "W": {"count": 9, "shortest_Å": 2.76, "mean_Å": 3.08}}, "charge_e": 1.14, "volume_Å³": 13.7, "moment_μB": 0.0}, "jump_Å": 1.21, "neighbours_left_behind": 4, "other_atoms_that_moved_over_1_Å": ["Ni 1.0"], "band": [[0.0, 0.0], [0.2, 0.04], [0.6, 0.09], [0.9, 0.04], [1.0, -0.04], [1.1, -0.27], [1.1, -0.52], [1.2, -0.62]], "moved_with_spin": false, "rise_in_the_cell's_pressure_from_start_to_top_GPa": -0.15, "estimated_change_at_a_relaxed_volume_eV": {"barrier": 0.0}}}, {"hop": 2, "cell": 2, "between_sites_of": "W", "barrier_eV": {"r²SCAN": 0.66, "PBEsol": 0.64, "RPBE": 0.62}, "end_over_start_eV": {"r²SCAN": 0.43, "PBEsol": 0.4, "RPBE": 0.42}, "substitution_energy_eV": {"r²SCAN": -0.55, "PBEsol": -0.5, "RPBE": -0.51}, "binding_to_the_vacancy_eV": {"r²SCAN": 0.14, "PBEsol": 0.08, "RPBE": 0.09}, "activation_over_the_host's_own_atom_eV": {"r²SCAN": -0.44, "PBEsol": -0.37, "RPBE": -0.37}, "barrier_of_the_host's_own_atom_eV": {"r²SCAN": 0.96, "PBEsol": 0.93, "RPBE": 0.91}, "vacancy's_formation_energy_with_no_guest_eV": {"r²SCAN": 1.84, "PBEsol": 1.93, "RPBE": 1.64}, "log10_of_the_hop's_rate_per_s": {"100 °C": {"r²SCAN": 4.0, "PBEsol": 4.2, "RPBE": 4.5, "spread": 0.5}, "400 °C": {"r²SCAN": 8.2, "PBEsol": 8.3, "RPBE": 8.5, "spread": 0.3}}, "in_r²SCAN": {"with_no_vacancy": {"distance_from_the_site_Å": 0.1, "neighbours": {"Ni": {"count": 6, "shortest_Å": 2.52, "mean_Å": 2.85}, "W": {"count": 9, "shortest_Å": 2.7, "mean_Å": 2.97}}, "charge_e": 1.01, "volume_Å³": 13.7, "moment_μB": 0.0}, "at_the_start": {"neighbours": {"Ni": {"count": 6, "shortest_Å": 2.59, "mean_Å": 2.81}, "W": {"count": 8, "shortest_Å": 2.72, "mean_Å": 3.03}}, "charge_e": 1.03, "volume_Å³": 14.6, "moment_μB": 0.0, "atoms_near": "Ni -1.60 -2.03 -0.10; Ni 0.78 1.56 -1.96; W 2.53 0.93 0.35; W 0.18 1.12 2.50; W 0.30 -1.91 -1.99; Ni 0.60 2.71 0.26; Ni 1.68 -1.20 1.99; Ni -1.50 0.87 -2.32; W -2.21 -0.05 1.91; Ni 2.43 -0.33 -1.89; W -3.07 0.00 -0.53; W -0.54 -1.98 2.53; W 0.61 -3.22 0.39; W 2.76 -1.98 -0.17"}, "at_the_top": {"neighbours": {"Ni": {"count": 7, "shortest_Å": 2.47, "mean_Å": 2.85}, "W": {"count": 6, "shortest_Å": 2.73, "mean_Å": 3.0}}, "charge_e": 1.09, "volume_Å³": 14.7, "moment_μB": 0.0, "atoms_near": "Ni 1.54 1.92 0.22; Ni 1.57 0.49 -1.87; Ni -0.79 -0.10 -2.49; W 1.00 0.04 2.54; W -1.61 -1.10 1.97; W -2.50 -1.06 -0.58; Ni -0.69 -2.73 -0.11; Ni -2.43 1.30 -1.27; W 3.02 -0.15 0.39; W -0.09 2.38 -2.12; Ni -2.85 1.00 1.08; Ni -1.21 1.22 2.85; Ni -1.39 3.03 0.02; W 1.06 -2.65 -1.95; Ni 0.23 3.06 1.88"}, "moving_most_across_the_top": "the guest", "at_the_end": {"neighbours": {"Ni": {"count": 9, "shortest_Å": 2.42, "mean_Å": 2.81}, "W": {"count": 5, "shortest_Å": 2.77, "mean_Å": 2.93}}, "charge_e": 1.13, "volume_Å³": 14.1, "moment_μB": 0.0}, "jump_Å": 1.91, "neighbours_left_behind": 6, "other_atoms_that_moved_over_1_Å": [], "band": [[0.0, 0.0], [0.2, 0.07], [0.5, 0.31], [0.8, 0.58], [1.2, 0.7], [1.6, 0.61], [1.9, 0.54]], "moved_with_spin": false, "rise_in_the_cell's_pressure_from_start_to_top_GPa": 0.09, "estimated_change_at_a_relaxed_volume_eV": {"barrier": 0.0}}}, {"hop": 3, "cell": 3, "between_sites_of": "Ni", "no_barrier": "From both sites the guest relaxed to within 1 Å of one place, so it makes no hop between them.", "substitution_energy_eV": {"r²SCAN": -0.14, "PBEsol": -0.09, "RPBE": -0.12}, "binding_to_the_vacancy_eV": {"r²SCAN": -0.35, "PBEsol": -0.37, "RPBE": -0.3}, "barrier_of_the_host's_own_atom_eV": {"r²SCAN": 1.86, "PBEsol": 1.93, "RPBE": 1.76}, "vacancy's_formation_energy_with_no_guest_eV": {"r²SCAN": 0.44, "PBEsol": 0.55, "RPBE": 0.38}, "in_r²SCAN": {"with_no_vacancy": {"distance_from_the_site_Å": 0.1, "neighbours": {"Ni": {"count": 7, "shortest_Å": 2.49, "mean_Å": 2.65}, "W": {"count": 7, "shortest_Å": 2.71, "mean_Å": 2.91}}, "charge_e": 1.04, "volume_Å³": 12.9, "moment_μB": 0.0}, "at_the_start": {"neighbours": {"Ni": {"count": 6, "shortest_Å": 2.55, "mean_Å": 2.72}, "W": {"count": 7, "shortest_Å": 2.58, "mean_Å": 2.84}}, "charge_e": 0.92, "volume_Å³": 13.3, "moment_μB": 0.0, "atoms_near": "Ni -1.94 0.78 -1.46; Ni 2.32 0.43 -1.03; W 1.74 1.17 1.49; Ni 1.17 -1.60 -1.66; Ni 0.29 0.57 -2.57; W -2.31 -1.50 0.19; W 0.48 -2.69 0.54; W -2.41 0.81 1.29; W -0.41 -1.23 2.57; Ni -0.53 2.73 0.77; W 0.76 2.51 -1.23; Ni -0.46 1.31 2.71; W -1.24 -1.80 -2.21; Ni 2.93 -1.75 0.44"}}}, {"hop": 4, "cell": 3, "between_sites_of": "Ni", "no_barrier": "From both sites the guest relaxed to within 1 Å of one place, so it makes no hop between them.", "no_binding": "The guest's places with and without the vacancy are 2.3 Å apart, so the difference between two sites would count as binding.", "doubts": ["At the start, the guest lies over 1 Å from its place in the hop of the host's own atom."], "substitution_energy_eV": {"r²SCAN": 0.85, "PBEsol": 0.92, "RPBE": 0.77}, "barrier_of_the_host's_own_atom_eV": {"r²SCAN": 0.22, "PBEsol": 0.19, "RPBE": 0.18}, "vacancy's_formation_energy_with_no_guest_eV": {"r²SCAN": 1.72, "PBEsol": 1.87, "RPBE": 1.65}, "host_settled_by_eV": {"r²SCAN": 0.02}, "in_r²SCAN": {"with_no_vacancy": {"distance_from_the_site_Å": 0.3, "neighbours": {"Ni": {"count": 7, "shortest_Å": 2.37, "mean_Å": 2.61}, "W": {"count": 6, "shortest_Å": 2.56, "mean_Å": 2.89}}, "charge_e": 0.83, "volume_Å³": 12.7, "moment_μB": 0.0}, "at_the_start": {"neighbours": {"Ni": {"count": 5, "shortest_Å": 2.38, "mean_Å": 2.63}, "W": {"count": 9, "shortest_Å": 2.63, "mean_Å": 3.03}}, "charge_e": 0.91, "volume_Å³": 13.4, "moment_μB": 0.0, "atoms_near": "Ni -1.45 1.86 0.35; Ni -0.12 -2.39 0.93; W 1.89 -1.74 -0.55; Ni -0.70 -2.12 -1.41; Ni 1.37 -1.07 2.10; W 0.72 -0.40 -2.62; W 1.09 2.47 -0.58; W -1.48 -0.31 2.35; W 0.64 1.60 2.26; Ni 2.58 0.64 1.04; W -2.09 0.03 -2.07; W 3.09 0.67 -1.47; W -2.42 -2.53 0.48; W -0.96 2.41 -2.41"}}}], "run_times": ["r²SCAN relaxations and elastic bands in our DFT code, for a hop into a vacancy, 4 runs (99 atoms): 25 to 39 s each on one H200.", "searches for lower electronic states, and single points in r²SCAN, PBEsol and RPBE, in our DFT code, 6 runs (99 to 100 atoms): 46 to 142 s each on one H200.", "a search for paths on the learned potential PET-MAD-S 1.6, 4 runs (99 atoms): 73 to 736 s each on 4 vCPUs (AMD EPYC).", "r²SCAN relaxations and elastic bands in our DFT code, for a hop into a vacancy, 4 runs (99 atoms): 18 to 40 s each on one H100.", "searches for lower electronic states, and single points in r²SCAN, PBEsol and RPBE, in our DFT code, 10 runs (99 to 100 atoms): 38 to 135 s each on one H100.", "r²SCAN relaxations in our DFT code, of a guest on the host's site, 4 runs (100 atoms): 137 to 339 s each on 8 vCPUs (AMD EPYC 9755).", "r²SCAN relaxation of an element's crystal in our DFT code, 3 runs (1 atoms): 7 to 9 s each on 8 vCPUs (AMD EPYC).", "PBEsol relaxation of an element's crystal in our DFT code, 3 runs (1 atoms): 7 s each on 8 vCPUs (AMD EPYC).", "RPBE relaxation of an element's crystal in our DFT code, 3 runs (1 atoms): 6 to 8 s each on 8 vCPUs (AMD EPYC)."]}